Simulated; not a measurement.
{"formula": "KPbPuBr6", "space_group": "P4_2nm", "property": "magnetic ground state among collinear orders", "method": {"name": "r²SCAN+U (U = 1 eV on Pu)", "program": "dft", "known_error": "Our tests don't give its error for the magnetic order of a compound of Np or Pu, and it can choose the wrong order, or give one to a crystal that really has none."}, "notes": ["The moments are spins alone, and a site's is that within a sphere whose radius is about 0.4 of its atom's shortest bond.", "The values with spin–orbit coupling rest on a further run, with no atom moved and the spins started along c. All the others leave it out. A small change in an actinide's spin doesn't show that the coupling matters little.", "The moments on plutonium are the spins alone, without the orbital moment, which opposes the spin and is usually as large or larger. The real moments on plutonium, and their order, may be quite different, or they may vanish. With five 5f electrons plutonium's real moment is about 1 μB at most, and with six it is zero, so a larger spin here doesn't mean a larger real moment.", "Without spin–orbit coupling, the gap in r²SCAN+U of a compound of Pb, Bi or Po can be far wider than the real one, as it is in PbTe and Bi₂Te₃.", "With spin–orbit coupling a gap in r²SCAN+U is usually too narrow, so it needn't be nearer the real one than the gap without."], "caution": "Some of these results are doubtful; see the notes after them.", "values": {"magnetic_order": "ferromagnetic", "kind_of_order_is_decided_in_this_method": false, "net_moment_μB_per_formula_unit": 5.0, "magnetisation_T": 0.17, "site_moments_μB": {"Pu": 4.82}, "with_spin_orbit": {"sizes_of_spin_moments_μB": {"Pu": 4.65}, "net_spin_moment_μB_per_formula_unit": 4.85}, "without_it_on_the_same_k_points": {"sizes_of_spin_moments_μB": {"Pu": 4.82}, "net_spin_moment_μB_per_formula_unit": 5.0}, "list_of_orders": [{"order": "parallel spins", "energy_meV_per_magnetic_atom": 0}, {"order": "spins opposed in all of the Pu–Pu pairs at 7.15 Å and all at 8.54 Å", "energy_meV_per_magnetic_atom": 0.0}, {"order": "spins opposed in half of the Pu–Pu pairs at 7.15 Å and all at 8.54 Å", "energy_meV_per_magnetic_atom": 0.0}, {"order": "spins opposed in half of the Pu–Pu pairs at 7.15 Å and half at 8.54 Å", "energy_meV_per_magnetic_atom": 0.1}]}, "structure": {"cell": {"a": 7.146, "c": 13.814}, "sites": [["K", "2a", 0, 0, 0], ["Pb", "2a", 0, 0, 0.3323], ["Pu", "2a", 0, 0, 0.666], ["Br", "4c", 0.1836, 0.1836, 0.5043], ["Br", "4c", 0.1998, 0.1998, 0.8164], ["Br", "4c", 0.2145, 0.2145, 0.1742]], "relaxed_in": "r²SCAN+U (U = 1 eV on Pu)", "starting_structure": "a calculated one from the Alexandria database"}, "ground_state": {"method": "r²SCAN+U", "program": "dft", "energy_above_hull_meV_per_atom": 37}, "notes_on_the_results": {"notes": ["By their coarse meshes of k-points, the list's energies can be several meV off.", "The magnetic order is undecided, since the lowest states are too close to rank with confidence. One of them has opposed spins and no net moment, and the values are for another. The spins lie 7.1 Å or more apart and hardly couple, so they would be paramagnetic at all but the lowest temperatures.", "This is the lowest state found from 12 collinear starts. The list's distances and energies, per Pu, are from rougher runs with fewer k-points, on the structure relaxed from parallel spins. With the full k-points, and relaxed only where that promised a gain, the best other state lies within 0.1 meV per Pu of it. The list leaves out further states, from +0.1 up.", "An order of the f orbitals shifts atoms by up to 0.04 Å, which is averaged out in the structure that is given.", "The electrons with a U may settle in several states, and this is the lowest that a search found in this cell. The orbitals with a U have less symmetry than the starting structure, and the atoms were free to follow."]}}